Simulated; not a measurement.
{"formula": "Zr2Co2Zn", "space_group": "P4/mbm", "property": "electric field gradients and quadrupole couplings", "method": {"name": "r²SCAN", "program": "dft", "known_error": "In our tests on 74 crystals, none a known magnet or with a U, 83 quadrupole couplings lay typically 10% from the measured ones, but small ones can be far off, and in four salts with nearly degenerate d orbitals Fe's Mössbauer splittings were mostly 1.6 to 3 times too large."}, "notes": ["The gradients are for atoms at rest. Vzz is the tensor's principal value of largest size. A coupling is the size of eQVzz/h, for the isotope's tabulated quadrupole moment Q (Stone, IAEA, INDC(NDS)-0833, 2021).", "The remaining notes are on the crystal's structure and ground state.", "r²SCAN puts the magnetic metals Cr, Fe and Co too low in energy beside many of their compounds, so one that has been made can seem unstable, most of all where that element is among its competing phases.", "r²SCAN can give a metal moments that are too large, or that the real one lacks, and can choose the wrong order."], "caution": "Some of these results are doubtful; see the notes after them.", "values": {"sites": {"Zr": {"Vzz_1e21_V_per_m2": 6.05, "asymmetry": 0.5, "isotope": "91Zr", "quadrupole_coupling_size_MHz": 25.7, "highest_NQR_line_MHz": 7.4}, "Co": {"Vzz_1e21_V_per_m2": -2.97, "asymmetry": 0.87, "isotope": "59Co", "quadrupole_coupling_size_MHz": 30.2, "highest_NQR_line_MHz": 5.94}, "Zn": {"Vzz_1e21_V_per_m2": 4.38, "asymmetry": 0.11, "isotope": "67Zn", "quadrupole_coupling_size_MHz": 12.9, "highest_NQR_line_MHz": 3.87}}}, "structure": {"cell": {"a": 6.969, "c": 3.332}, "sites": [["Zr", "4g", 0.18, 0.68, 0], ["Co", "4h", 0.3813, 0.8813, 0.5], ["Zn", "2b", 0, 0, 0.5]], "relaxed_in": "r²SCAN", "starting_structure": "a calculated one from the Open Quantum Materials Database"}, "ground_state": {"method": "r²SCAN", "program": "dft", "energy_above_hull_meV_per_atom": 84, "magnetic_order": "antiferromagnetic"}, "notes_on_the_results": {"notes": ["By Löwdin's projections, Co's d orbitals hold 7.87 electrons, and dxy + dx²−y² − (dxz + dyz)/2 − dz² is +0.02, with z along the axis of Vzz. These counts move charge from anions to cations, so they compare only between sites with like neighbours, and to about 0.03 electron. A positive imbalance makes Vzz more positive, but uneven p orbitals, which aren't counted, often outweigh it.", "At Zr and Zn, a coarser mesh of k-points may change the gradient by up to a quarter, or by 0.04 × 10²¹ V/m² where it is small.", "The gradients are those of the magnetic state, whose order, uneven filling of the orbitals or slight distortion can give a site a gradient or an asymmetry that the structure's symmetry forbids. Where it makes a site's atoms differ, the largest is given. Vzz runs from −2.97 to +2.40 at Co and from +5.31 to +6.05 at Zr. An NQR line leaves out the hyperfine field of that order, which would split it.", "Where the asymmetry is near 1, Vzz's sign and axis say little.", "The remaining notes are on the crystal's structure and ground state.", "Another structure of this formula, one from OQMD in space group Immm, lies 44 meV per atom below the crystal.", "In its magnetic order, a distortion strains the crystal by up to 0.4%, which is averaged out in the structure that is given."]}, "run_times": {"this_property": ["r²SCAN single point with electric field gradients, 2 runs (20 atoms, spin-polarised): 1.9 min (288 k-points) and 4.3 min (600 k-points) on 16 vCPUs (Intel Xeon).", "r²SCAN single point (20 atoms, 288 k-points, spin-polarised): 3.0 min on 16 vCPUs (Intel Xeon).", "Together these used 2.4 vCPU-hours."]}}